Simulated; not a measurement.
{"formula": "YAg5Se4", "space_group": "Immm", "property": "orbital make-up of the electronic states", "method": {"name": "r²SCAN, with Löwdin's projections of the states", "program": "our DFT code", "known_error": "In our tests on 61 crystals, our DFT code and VASP agreed within 0.05 eV on a centre and 1 point on a share nine times in ten, but another choice of orbitals often changes a share by 10 to 60% of itself, and typically moves a centre by 0.1 eV, or by 0.3 for an early metal's d and 0.7 for a metal's p."}, "notes": ["Our DFT code projects the states on free atoms' orbitals, made orthogonal by Löwdin's method, and our own script averages over energy, so counts and shares are approximate.", "A shell's centre is the mean energy of the middle 80% of its filled states, over all its element's atoms, and its marks are the means around their 10% and 90% points. Its count includes its share of the bonds, so a formally empty shell has one too.", "Energies are from the valence-band top, and states are counted down to −12 eV, or −17 for Y 4d and Se 4p. A shell may have gaps between its marks, so its centre is a mean and needn't be a level. Weight in a distant band can pull a mark far out, and the centre too.", "The shares of the highest filled and the lowest empty state are means over any states that are degenerate with them. Those within 0.3 eV can differ, since a flatter band nearby can outweigh that state.", "The d shell of Y is wide enough to take in part of the neighbours' states, so its weight in the filled states can be too high.", "These states are calculated without spin–orbit coupling, which would split Se 4p.", "The remaining notes are on the crystal's structure and ground state.", "r²SCAN puts Cu's and Ag's filled d levels too high, so such a compound's gap is typically 0.6 to 1.1 eV too narrow, and can close."], "caution": "Some of these results are doubtful; see the notes after them.", "values": {"filled_shells": {"Ag 4d": {"electrons_per_atom": 9.9, "centre_eV": -4.0, "lower_mark_eV": -5.2, "upper_mark_eV": -2.5}, "Y 4d": {"electrons_per_atom": 1.8, "centre_eV": null, "lower_mark_eV": null, "upper_mark_eV": -1.4}, "Se 4p": {"electrons_per_atom": 4.9, "centre_eV": -3.27, "lower_mark_eV": -5.5, "upper_mark_eV": -0.9}}, "shares_within_0.3_eV_of_the_valence_band_top_percent": {"Se 4p": 68, "Ag 4d": 26, "Y 4d": 3, "the rest": 3}, "shares_within_0.3_eV_of_the_conduction_band_bottom_percent": {"Se 4p": 16, "Ag 4d": 5, "Y 4d": 1, "the rest": 78}, "shares_of_the_highest_filled_state_percent": {"Se 4p": 74, "Ag 4d": 25, "the rest": 1}, "shares_of_the_lowest_empty_state_percent": {"Ag 4d": 4, "Se 4p": 3, "Y 4d": 1, "the rest": 92}}, "structure": {"cell": {"a": 4.197, "b": 7.76, "c": 14.552}, "sites": [["Ag", "2a", 0, 0, 0], ["Ag", "8l", 0, 0.2373, 0.3173], ["Y", "2d", 0.5, 0, 0.5], ["Se", "4h", 0, 0.2609, 0.5], ["Se", "4j", 0.5, 0, 0.3004]], "relaxed_in": "r²SCAN", "starting_structure": "a calculated one from the Alexandria database"}, "ground_state": {"method": "r²SCAN", "program": "our DFT code", "energy_above_hull_meV_per_atom": 66, "magnetic_order": "none"}, "notes_on_the_results": {"notes": ["Part of Y 4d lies far down, among the s bands, which pull its lower mark down to −11.6 eV, and can pull its centre too, which comes out at −3.98 eV, so neither is given as a value.", "The rest of the states lies in shells that aren't named, such as most elements' outer s, or in no orbital, as between the atoms. At the conduction-band bottom it is so large that the named shells are a poor description. Most metals' empty p shells aren't projected on, so their neighbours' counts and shares take in part of that weight."]}, "run_times": {"this_property": ["Our DFT code, r²SCAN single point with density of states (10 atoms, 7×7×7 k-mesh, 14×14×14 k-mesh for the density of states): 43 s on 16 vCPUs (AMD EPYC)."]}}